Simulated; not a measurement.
{"formula": "Ge3As2P", "space_group": "C2/m", "property": "band gap", "method": {"name": "HSE06, without phonons or spin–orbit coupling, but for the values that name the coupling", "program": "dft", "known_error": "In our tests on 27 semiconductors to which it gave under 1 eV, HSE06 missed the measured gap by 0.2 eV on average."}, "notes": ["HSE06's band edges were sought on its k-mesh, at points where the ground state's bands lie at or near their edges, and where its own levels pointed to a narrower gap. So a place that symmetry doesn't fix is usually taken from those bands, and is only rough.", "Coordinates of k are in the reciprocal axes of the conventional cell."], "structure": {"cell": {"a": 15.849, "b": 3.729, "c": 9.532, "beta": 103.24}, "sites": [["Ge", "4i", 0.0681, 0, 0.0917], ["Ge", "4i", 0.2554, 0, 0.7089], ["Ge", "4i", 0.3701, 0, 0.5746], ["As", "4i", 0.0331, 0, 0.3329], ["As", "4i", 0.3419, 0, 0.9564], ["P", "4i", 0.339, 0, 0.3229]], "relaxed_in": "r²SCAN+rVV10", "starting_structure": "a calculated one from the Open Quantum Materials Database"}, "values": {"band_gap_eV": 0.99, "gap_type": "indirect", "valence_top_at": "zone-boundary point k = (1, 0, −0.5)", "conduction_bottom_at": "near k = (1, 0.47, −0.5)", "least_direct_gap_eV": 1.11, "least_direct_gap_at": "near k = (0.94, 0, −0.39)", "band_gap_with_spin_orbit_eV": 0.98}, "ground_state": {"method": "r²SCAN+rVV10", "program": "dft", "energy_above_hull_meV_per_atom": 1, "band_gap_eV": 0.65, "magnetic_order": "none"}, "notes_on_the_results": {"notes": ["The gap with spin–orbit coupling is HSE06's, less the 0.01 eV that the coupling takes from the gap in r²SCAN on this structure."]}, "run_times": {"this_property": ["HSE06 single point with band energies (12 atoms, 60 k-points, bands at 5 k-points): 31 s on 16 vCPUs (AMD EPYC).", "r²SCAN single point, 2 runs (12 atoms): 8 s (36 k-points) and 16 s (144 k-points) on 4 vCPUs (AMD EPYC).", "r²SCAN single point with band energies, 2 runs (12 atoms, 96 k-points): 10 s (bands at 39 k-points) and 12 s (bands at 139 k-points) on 16 vCPUs (AMD EPYC).", "r²SCAN single point with band energies (12 atoms, 96 k-points, bands at 20 k-points): 17 s on 4 vCPUs (AMD EPYC).", "r²SCAN+SOC single point with band energies (12 atoms, 60 k-points, with a search for the band edges over many further k-points): 16 s on 16 vCPUs (AMD EPYC).", "Together these used 21 vCPU-minutes.", "Of these, the runs added for a study of the band edges with spin–orbit coupling (methods run: r²SCAN, r²SCAN+SOC) used 13 vCPU-minutes.", "A calculation may also rest on runs that weren't added for it."]}}